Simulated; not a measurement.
{"formula": "Sc2BiP", "space_group": "R-3m", "property": "orbital make-up of the electronic states", "method": {"name": "r²SCAN, with Löwdin's projections of the states", "program": "our DFT code", "known_error": "In our tests on 61 crystals, our DFT code and VASP agreed within 0.05 eV on a centre and 1 point on a share nine times in ten, but another choice of orbitals often changes a share by 10 to 60% of itself, and typically moves a centre by 0.1 eV, or by 0.3 for an early metal's d and 0.7 for a metal's p."}, "notes": ["Our DFT code projects the states on free atoms' orbitals, made orthogonal by Löwdin's method, and our own script averages over energy, so counts and shares are approximate.", "A shell's centre is the mean energy of the middle 80% of its filled states, over all its element's atoms, and its marks are the means around their 10% and 90% points. Its count includes its share of the bonds, so a formally empty shell has one too.", "Energies are from the Fermi level, and states are counted down to −17 eV. A shell may have gaps between its marks, so its centre is a mean and needn't be a level. Weight in a distant band can pull a mark far out, and the centre too.", "Densities of states are of both spins, and are converged to about 5%, except beside narrow peaks and in dips. Those at the Fermi level are averaged over about 0.1 eV, so beside a steep edge they take in its tail.", "The rest of the states lies in shells that aren't named, such as most elements' outer s, or in no orbital, as between the atoms. Most metals' empty p shells aren't projected on, so their neighbours' counts and shares take in part of that weight.", "The d shell of Sc is wide enough to take in part of the neighbours' states, so its weight in the filled states and at the Fermi level can be too high.", "These states are calculated without spin–orbit coupling, which would split Bi 6p."], "structure": {"cell": {"a": 3.93, "c": 20.255}, "sites": [["Sc", "6c", 0, 0, 0.2375], ["Bi", "3a", 0, 0, 0], ["P", "3b", 0, 0, 0.5]], "relaxed_in": "r²SCAN", "starting_structure": "a calculated one from the Alexandria database"}, "values": {"filled_shells": {"Sc 3d": {"electrons_per_atom": 1.8, "centre_eV": -2.42, "lower_mark_eV": null, "upper_mark_eV": -0.5}, "Bi 6s": {"electrons_per_atom": 1.7, "centre_eV": -10.87, "lower_mark_eV": -11.7, "upper_mark_eV": -9.5}, "Bi 6p": {"electrons_per_atom": 3.9, "centre_eV": -2.35, "lower_mark_eV": -4.2, "upper_mark_eV": -0.7}, "P 3p": {"electrons_per_atom": 4.1, "centre_eV": -3.2, "lower_mark_eV": -4.5, "upper_mark_eV": -2.0}}, "states_at_the_fermi_level_per_eV_per_atom": 0.27, "mean_states_per_eV_per_atom_in_ranges_from_the_fermi_level": {"−1.5 to 0 eV": 0.36, "−0.3 to 0 eV": 0.29, "0 to 0.3 eV": 0.32, "0 to 1.5 eV": 0.51}, "shares_at_the_fermi_level_percent": {"Sc 3d": 67, "Bi 6p": 23, "P 3p": 5, "the rest": 5}, "states_at_the_fermi_level_per_eV_per_atom_of_its_element": {"Sc 3d": 0.37, "Bi 6s": 0.001, "Bi 6p": 0.26, "P 3p": 0.052}}, "ground_state": {"method": "r²SCAN", "program": "our DFT code", "energy_above_hull_meV_per_atom": 46, "magnetic_order": "none"}, "notes_on_the_results": {"notes": ["Part of Sc 3d lies far down, among the s bands, which pull its lower mark down to −7.1 eV, so that isn't given as a value.", "Within 1.5 eV of the Fermi level the density of states, per eV and atom and averaged over about 0.1 eV, is highest (0.74) at the upper end of that range. Within 1.5 eV of the Fermi level it is lowest (0.27) at −0.05 eV."]}, "run_times": {"this_property": ["Our DFT code, r²SCAN single point with density of states (4 atoms, 11×11×11 k-mesh, 20×20×20 k-mesh for the density of states): 13 s on 16 vCPUs (Intel Xeon)."]}}